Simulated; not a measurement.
{"formula": "PdPtS2", "space_group": "Pmmm", "property": "dielectric response", "method": {"name": "r²SCAN perturbation theory, at 0 K", "program": "dft", "known_error": "In our tests against measurements, in r²SCAN, electronic permittivities were typically 5% off (81 crystals)."}, "notes": ["The remaining notes are on the crystal's structure and ground state.", "The ground state's two gaps alone don't show whether spin–orbit coupling has inverted the bands."], "caution": "Some of these results are doubtful; see the notes after them.", "values": {"static_permittivity": null, "electronic_permittivity": null, "ionic_permittivity": null, "refractive_index": null, "principal_refractive_indices": null, "birefringence": null, "reflectance_below_the_gap": null, "electronic_polarisability_Å3_per_formula_unit": null, "static_permittivity_tensor": null, "electronic_permittivity_tensor": null, "born_charges_e": null, "infrared_active_frequencies_cm-1": null, "permittivity_that_each_adds": null, "other_optical_frequencies_cm-1": null, "highest_polar_longitudinal_frequency_cm-1": null}, "structure": {"cell": {"a": 3.497, "b": 3.496, "c": 6.142}, "sites": [["Pd", "1a", 0, 0, 0], ["Pt", "1h", 0.5, 0.5, 0.5], ["S", "2s", 0.5, 0, 0.2523]], "relaxed_in": "r²SCAN", "starting_structure": "a calculated one from the Open Quantum Materials Database"}, "ground_state": {"method": "r²SCAN", "program": "dft", "energy_above_hull_meV_per_atom": 3, "magnetic_order": "none"}, "notes_on_the_results": {"notes": ["The k-mesh may be coarse for the vibrations. It wasn't refined further, since a small error in their forces would change the static permittivity by under 4%.", "The numbers that follow are only as calculated, and are too unsure to count as results. In r²SCAN the least direct gap is only 0.25 eV, under our limit of 0.3 eV, below which the response to a field may not be converged.", "Electronic permittivity ε∞, with the ions held: 12.50 along a, 11.28 along b and 21.02 along c, with a mean of 14.93. Well below the gap and above the vibrations, the mean gives a refractive index of 3.865, and the birefringence is 1.226. The least direct gap is only 0.25 eV in r²SCAN, whose gaps are usually too narrow, so the electronic permittivity and the figures that grow with it may be too large. In our tests r²SCAN's ε∞ was 7% above measurement in GaAs, but 29% in Cu₂O, whose band edge has d states.", "Born charges in e, as means over directions: Pd +0.22 (principal values −1.24, +0.63 and +1.29), Pt −0.93 (principal values −2.30, −1.34 and +0.84), S +0.35 (principal values +0.20, +0.35 and +0.51).", "Static permittivity, with the ions free and the cell held: 15.3 along a, 12.3 along b and 21.3 along c, with a mean of 16.3. Of the 1.36 that the ions add to the mean permittivity, 0.93 comes from the vibration at 111 cm⁻¹ (kinetic energy 49% Pd and 44% Pt) and 0.32 from that at 113 cm⁻¹ (68% Pd and 31% Pt). The polar vibrations' mean frequency, weighted by what each adds and taken over inverse squares, is 115 cm⁻¹.", "Optical vibrations at Γ, without the longitudinal shift, in cm⁻¹: 111*, 113*, 184*, 284, 317, 386*, 393*, 398*, 446. Those marked * are infrared-active. The lowest optical vibration's kinetic energy is 49% Pd and 44% Pt, and the highest one's 100% S. With the field that a long polar wave brings, the polar vibrations reach 398 cm⁻¹ at most, so the highest frequency is still the 446 of one that isn't polar.", "Spin–orbit coupling may invert the bands, and these values, which leave it out, could then be far off.", "The remaining notes are on the crystal's structure and ground state.", "In r²SCAN, a gap as narrow as this crystal's is often half the real one, or less."]}, "run_times": {"this_property": ["r²SCAN DFPT Γ-point phonons, permittivity and Born charges with their ground state (4 atoms, 486 k-points, 2,250-point k-mesh for the density and further k-points of its own for the field's response): 40 s on 16 vCPUs (AMD EPYC)."]}}